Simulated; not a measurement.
{"formula": "SrCd2Sb2", "space_group": "P-3m1", "property": "a calculation that gave no result", "of": "relaxed structure and ground state", "method": {"name": "OFR2", "program": "VASP 6.6.1", "in_general": "The crystal is relaxed with density functional theory in VASP, a plane-wave PAW code, using OFR2, a meta-GGA functional that takes the density's Laplacian in place of the orbitals' kinetic energy, with spin. DFT starts from a learned potential's guess (PET-MAD or PET-OMat) where that lies near the starting structure, and from the starting structure too where the guess goes far. A few collinear magnetic orders are tried wherever a moment survives, and the relaxation keeps the starting symmetry unless such an order lowers it. All this is at 0 K, for perfectly ordered crystals, without zero-point energy, spin–orbit coupling, a Hubbard U or long-range dispersion forces. VASP gives the energies, forces and stresses, and our own optimiser moves the atoms and the cell, with the stress corrected for the finite cutoff. In our tests 14 of 17 magnets with up to four atoms gave a result, for 4 to 38 core-hours each, and most larger ones hadn't after three hours on 16 CPUs. Its stress missed its energy's slope by enough to move the volumes of elemental H, Mn and Fe by 4 to 5%, and its forces on Zr were noisy by up to 0.08 eV/Å. Two elements that it doesn't take here converged in it to energies that seem too low by over 0.1 eV per atom, and a compound could do the same."}, "notes": ["Its times may leave out other runs that it had begun."], "structure": {"relaxed_in": null, "starting_structure": "a measured one from the Crystallography Open Database", "before_relaxation": {"space_group": "P-3m1", "cell": {"a": 4.709, "c": 7.822}, "sites": [["Sr", "1a", 0, 0, 0], ["Cd", "2d", "1/3", "2/3", 0.3692], ["Sb", "2d", "1/3", "2/3", 0.7492]]}}, "notes_on_the_results": {"notes": ["The electrons did not reach self-consistency."]}, "run_times": {"this_calculation": ["VASP, OFR2 single point, 2 runs (5 atoms): 6.7 min (192 k-points) and 24 min (36 k-points, spin-polarised, light settings) on 4 vCPUs (Intel Xeon).", "The learned potential PET-OMat, finite-difference Hessian to precondition DFT's relaxation (5 atoms): 9 s on 4 vCPUs (AMD EPYC).", "VASP, OFR2 relaxation (5 atoms, 75 k-points, 3 steps): 9.7 min on 4 vCPUs (Intel Xeon).", "VASP, OFR2 single point, with its SCF unconverged, 2 runs (5 atoms, 196 k-points): 14 to 16 min each on 4 vCPUs (Intel Xeon).", "VASP, check of an input that wasn't run, unfinished: 2 s on 4 vCPUs (Intel Xeon).", "Together these used 4.7 vCPU-hours."]}}